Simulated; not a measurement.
{"formula": "BaNi2Ir", "space_group": "R-3m", "property": "magnetic ground state among collinear orders", "method": {"name": "r²SCAN", "program": "dft", "known_error": "On metals of V to Ni other than oxides and halides in our tests, it told rightly whether a magnet has a net moment or is an antiferromagnet in 82 of 96, made strong magnets' net moments 14% too large on average, and gave moments to 13 of 22 that have no magnetic order. Its competing phases and elements may have used one too. Put on one zero, their energies agreed within 0.13 meV per atom in nine of ten, but about one magnetic run in fifty ended in another state."}, "notes": ["The moments are spins alone, and a site's is that within a sphere whose radius is about 0.4 of its atom's shortest bond.", "The values with spin–orbit coupling rest on a further run, with no atom moved and the spins started along c. All the others leave it out.", "Moments that are too large can reverse the polarisation's sign, as they do in iron.", "In our tests r²SCAN made most magnetic metals' net moments too large, a few by over half. A weak moment can be several times too large, and even a large one may not be real.", "The magnetic orders were compared without spin–orbit coupling, which is strong on Ir, and can change which is lowest."], "caution": "Some of these results are doubtful; see the notes after them.", "structure": {"cell": {"a": 4.202, "c": 16.267}, "sites": [["Ba", "3a", 0, 0, 0], ["Ni", "6c", 0, 0, 0.1803], ["Ir", "3b", 0, 0, 0.5]], "relaxed_in": "r²SCAN", "starting_structure": "a calculated one from the Alexandria database"}, "values": {"magnetic_order": "ferromagnetic", "kind_of_order_is_decided_in_this_method": false, "net_moment_μB_per_formula_unit": 0.81, "magnetisation_T": 0.11, "site_moments_μB": {"Ni": 0.31, "Ir": 0.31}, "spin_polarisation_at_fermi_level_percent": -80, "with_spin_orbit": {"sizes_of_spin_moments_μB": {"Ni": 0.33, "Ir": 0.33}, "net_spin_moment_μB_per_formula_unit": 0.86}, "without_it_on_the_same_k_points": {"sizes_of_spin_moments_μB": {"Ni": 0.32, "Ir": 0.32}, "net_spin_moment_μB_per_formula_unit": 0.84}, "list_of_orders": [{"order": "parallel spins", "energy_meV_per_magnetic_atom": 0}, {"order": "spins opposed in none of the Ni–Ni pairs at 2.47 Å, all of the Ir–Ni pairs at 5.20 Å and all of the Ni–Ni pairs at 5.54 Å", "energy_meV_per_magnetic_atom": 0.1}, {"order": "spins opposed in 2/3 of the Ni–Ni pairs at 2.47 Å and 2/3 at 5.54 Å (0.1 μB on Ir)", "energy_meV_per_magnetic_atom": 6.3}]}, "ground_state": {"method": "r²SCAN", "program": "dft", "energy_above_hull_meV_per_atom": 26}, "notes_on_the_results": {"notes": ["By their coarse meshes of k-points, the list's energies can be several meV off.", "The polarisation is averaged over about 0.1 eV, and is negative since it favours the minority spin.", "The magnetic order is undecided, since the lowest states are too close to rank with confidence. One of them has opposed spins and no net moment, and the values are for another. DFT often gives a metal weak moments that the real one lacks, so this one's may not be real.", "This is the lowest state found from 11 collinear starts. The list's distances and energies, per Ni or Ir atom, are from rougher runs with fewer k-points, on the structure relaxed from parallel spins. With the two compared states relaxed and with the full k-points, the best other state lies 0.4 meV per Ni or Ir atom higher. The list leaves out further states, from +8.8 up."]}}